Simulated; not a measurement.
{"formula": "ScMg2Ga3", "space_group": "P4/mmm", "property": "relaxed structure and formation energy", "method": {"name": "r²SCAN", "program": "dft", "known_error": "On alloys and other crystals with few anions or none in our tests, it missed measured formation enthalpies by 0.05 eV per atom and volumes by 1.5% on average. Its competing phases and elements may have used any of our builds. Put on one zero, their energies agreed within 0.13 meV per atom in nine of ten, but about one magnetic run in fifty ended in another state."}, "notes": ["The hull is built from a list of measured and predicted phases of these elements, in the same method. Most of those were relaxed by a learned potential and then loosely by DFT, which in a few left the potential's cell as it was.", "In our tests the cohesive energies of 22 transition metals missed by 0.4 eV per atom on average, and a compound carries its elements' errors in proportion.", "The states at the Fermi level are averaged over about 0.1 eV.", "A label such as Ga1 counts that element's sites, in the structure's order.", "The formation energy is relative to hcp Sc (ferromagnetic in r²SCAN, unlike the real metal; the moments lower that metal by about 40 meV per Sc atom), hcp Mg and α-Ga.", "Our list of phases has no other structure of this formula, so none was compared.", "r²SCAN can give a metal moments that are too large, or that the real one lacks, and can choose the wrong order."], "caution": "Some of these results are doubtful; see the notes after them.", "structure": {"cell": {"a": 3.15, "c": 11.172}, "sites": [["Sc", "1a", 0, 0, 0], ["Mg", "2g", 0, 0, 0.3337], ["Ga", "1d", 0.5, 0.5, 0.5], ["Ga", "2h", 0.5, 0.5, 0.1685]], "relaxed_in": "r²SCAN", "before_relaxation": {"source": "a calculated one from the Alexandria database", "space_group": "P4/mmm", "cell": {"a": 3.223, "c": 10.983}, "sites": [["Sc", "1a", 0, 0, 0], ["Mg", "2g", 0, 0, 0.3334], ["Ga", "1d", 0.5, 0.5, 0.5], ["Ga", "2h", 0.5, 0.5, 0.1688]]}}, "values": {"formation_energy_eV_per_atom": -0.285, "energy_above_hull_meV_per_atom": 104, "cohesive_energy_eV_per_atom": 2.95, "band_gap_eV": 0.0, "states_at_fermi_level_per_eV_per_atom": 0.36, "unenhanced_sommerfeld_coefficient_mJ_per_K2_per_mol_of_atoms": 0.86, "density_g_per_cm3": 4.54, "volume_Å3_per_atom": 18.47, "magnetic_order": "antiferromagnetic", "kind_of_order_is_decided_in_this_method": false, "net_moment_μB_per_formula_unit": 0.0, "dimensions_of_bonding": 3, "is_polar": false, "nearest_neighbours_Å": {"Mg–Ga": 2.89, "Sc–Ga": 2.92}, "neighbours": {"Sc": "8 Ga at 2.92 Å and 4 Sc at 3.15 Å [cuboctahedron]", "Mg": "8 Ga (4 at 2.89 and 4 at 2.90 Å) and 4 Mg at 3.15 Å [cuboctahedron]", "Ga1": "8 Mg at 2.90 Å and 4 Ga at 3.15 Å [cuboctahedron]", "Ga2": "4 Mg at 2.89 Å, 4 Sc at 2.92 Å and 4 Ga at 3.15 Å [cuboctahedron]"}, "shortest_distances_of_other_pairs_Å": {"Sc–Mg": 3.73}, "lowest_mixture_of_other_formulas": [{"formula": "Mg2Ga", "space_group": "P-62c", "share_of_atoms": 0.5, "formation_energy_eV_per_atom": -0.154, "structure_is_from": "the Materials Project"}, {"formula": "ScGa2", "space_group": "Imma", "share_of_atoms": 0.5, "formation_energy_eV_per_atom": -0.624, "structure_is_from": "the Materials Project"}], "energy_above_that_mixture_meV_per_atom": 104}, "notes_on_the_results": {"notes": ["DFT reaches this structure both by itself and after a learned potential has taken the relaxation's first steps. No distortion of lower symmetry was looked for, except any that an order of spins or orbitals brings, so the crystal may be unstable against one.", "The magnetic order is undecided, since the lowest states are too close to rank with confidence."]}, "run_times": {"relaxation_and_ground_state": ["The learned potential PET-MAD, first guess at the structure, which DFT may not use (6 atoms): 16 s on 4 vCPUs (AMD EPYC).", "r²SCAN single point, 11 runs: from 9 s (6 atoms, 288 k-points, light settings) to 43 s (6 atoms, 968 k-points, spin-polarised) on 4 vCPUs (Intel Xeon), summing to 3.8 min.", "r²SCAN single point, 2 runs (spin-polarised): 7 s (12 atoms, 484 k-points) and 17 s (24 atoms, 72 k-points, light settings) on 16 vCPUs (AMD EPYC).", "r²SCAN relaxation (6 atoms, 324 k-points, spin-polarised, 7 steps): 7 s on 16 vCPUs (AMD EPYC).", "r²SCAN relaxation (6 atoms, 144 k-points, spin-polarised, 6 steps): 23 s on 4 vCPUs (Intel Xeon).", "r²SCAN single point with band energies (12 atoms, 484 k-points, bands at 120 k-points, spin-polarised): 12 s on 16 vCPUs (AMD EPYC).", "Together these used 29 vCPU-minutes."]}}